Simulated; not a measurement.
{"formula": "Sc6GaP2S3", "space_group": "C2/m", "property": "electric field gradients and quadrupole couplings", "method": {"name": "r²SCAN", "program": "dft", "known_error": "In our tests on 74 crystals, 83 quadrupole couplings of various elements lay typically 10% from the measured ones, and within 25% four times in five, though small ones can be far off."}, "notes": ["The gradients are for atoms at rest. Vzz is the tensor's principal value of largest size. A coupling is the size of eQVzz/h, for the isotope's tabulated quadrupole moment Q (Stone, IAEA, INDC(NDS)-0833, 2021). A site's number counts its element's sites in the structure's order."], "caution": "Some of these results are doubtful; see the notes after them.", "values": {"sites": {"Sc1": {"Vzz_1e21_V_per_m2": -1.31, "asymmetry": 0.15, "isotope": "45Sc", "quadrupole_coupling_size_MHz": 6.95, "highest_NQR_line_MHz": 1.49}, "Sc2": {"Vzz_1e21_V_per_m2": 0.28, "asymmetry": 0.29, "isotope": "45Sc", "quadrupole_coupling_size_MHz": 1.47, "highest_NQR_line_MHz": 0.312}, "Sc3": {"Vzz_1e21_V_per_m2": 1.2, "asymmetry": 0.09, "isotope": "45Sc", "quadrupole_coupling_size_MHz": 6.39, "highest_NQR_line_MHz": 1.37}, "Ga": {"Vzz_1e21_V_per_m2": 6.8, "asymmetry": 0.55, "Vzz_axis": "along b", "isotope": "69Ga", "quadrupole_coupling_size_MHz": 28.1, "highest_NQR_line_MHz": 14.7}, "P": {"Vzz_1e21_V_per_m2": -0.29, "asymmetry": 0.86}, "S1": {"Vzz_1e21_V_per_m2": -1.38, "asymmetry": 0.66, "isotope": "33S", "quadrupole_coupling_size_MHz": 2.32, "highest_NQR_line_MHz": 1.24}, "S2": {"Vzz_1e21_V_per_m2": 0.64, "asymmetry": 0.7, "isotope": "33S", "quadrupole_coupling_size_MHz": 1.08, "highest_NQR_line_MHz": 0.583}}}, "structure": {"cell": {"a": 16.427, "b": 3.695, "c": 7.602, "beta": 103.89}, "sites": [["Sc", "4i", 0.1671, 0, 0.0884], ["Sc", "4i", 0.1706, 0, 0.5772], ["Sc", "4i", 0.4995, 0, 0.743], ["Ga", "2a", 0, 0, 0], ["P", "4i", 0.3336, 0, 0.6665], ["S", "2c", 0, 0, 0.5], ["S", "4i", 0.3318, 0, 0.169]], "relaxed_in": "r²SCAN", "starting_structure": "a calculated one from the Alexandria database"}, "ground_state": {"method": "r²SCAN", "program": "dft", "energy_above_hull_meV_per_atom": 45, "magnetic_order": "none"}, "notes_on_the_results": {"notes": ["By Löwdin's projections, Ga's p orbital along the axis of Vzz holds 0.82 electrons, and the two across it 0.97 each on average. These counts move charge from anions to cations, so they compare only between sites with like neighbours, and to about 0.03 electron. In our tests an imbalance of under 0.2 electron followed the gradient poorly.", "At Sc1, Sc2, Sc3, P, S1 and S2, a coarser mesh of k-points may change the gradient by up to a quarter, or by 0.04 × 10²¹ V/m² where it is small.", "Where the asymmetry is near 1, Vzz's sign and axis say little."]}, "run_times": {"this_property": ["r²SCAN single point with electric field gradients, 2 runs (12 atoms): 14 s (450 k-points) and 25 s (972 k-points) on 16 vCPUs (AMD EPYC).", "r²SCAN single point (12 atoms, 450 k-points): 17 s on 16 vCPUs (AMD EPYC).", "Together these used 15 vCPU-minutes."]}}